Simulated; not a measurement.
{"formula": "CuAl3Se5", "space_group": "P1", "property": "second-order optical susceptibility", "method": {"name": "r²SCAN perturbation theory to third order, for the electrons at low frequency with the ions held", "program": "The DFT code, with our own scripts for the figures over directions", "known_error": "In our tests on 17 crystals with gaps over 1.5 eV in r²SCAN, a main entry was typically 15% from the one measured with infrared light and at worst 3 times it, in NaNO₂, and small entries were far rougher."}, "notes": ["The response has local fields but no excitons, and keeps r²SCAN's own gap, which is about 2.2 eV on its k-mesh, though a mesh can miss the band edges.", "d is half of χ⁽²⁾, in Voigt's notation with x along a and y in the plane of a and b. Symmetry, and Kleinman's at low frequency, gives the entries that aren't listed, and all change sign in the inverted crystal.", "A powder's d is Kurtz and Perry's root mean square over orientations, which ignores phase matching. The largest d is a size, without its sign.", "Copper's filled 3d levels lie too high in r²SCAN, which often makes the gap far too narrow, so the electrons' response may be several times too large.", "The remaining notes are on the crystal's structure and ground state.", "r²SCAN puts Cu's and Ag's filled d levels too high, so such a compound's gap is typically 0.6 to 1.1 eV too narrow, and can close."], "structure": {"cell": {"a": 5.534, "b": 6.728, "c": 6.799, "alpha": 79.7, "beta": 65.99, "gamma": 65.78}, "sites": [["Cu", "1a", 0, 0, 0], ["Al", "1a", 0.2342, 0.2025, 0.4084], ["Al", "1a", 0.6225, 0.5901, 0.1995], ["Al", "1a", 0.7956, 0.8021, 0.6193], ["Se", "1a", 0.1613, 0.9018, 0.3084], ["Se", "1a", 0.3631, 0.1087, 0.713], ["Se", "1a", 0.5522, 0.3072, 0.0952], ["Se", "1a", 0.7592, 0.4923, 0.5127], ["Se", "1a", 0.97, 0.6861, 0.9027]], "relaxed_in": "r²SCAN", "starting_structure": "a guess, made by putting other elements into another crystal's structure, and relaxing or resizing it with learned potentials"}, "values": {"powder_d_pm_per_V": 10.8, "largest_d_with_pump_and_harmonic_polarised_alike_pm_per_V": 18.6, "light_polarised_for_that_d": "at θ = 74° from z and φ = 143° from x", "d_pm_per_V": {"d16": 8.59, "d14": -7.27, "d13": 6.74, "d12": -6.43, "d22": -5.31, "d32": -4.44, "d23": 3.59, "d31": 2.76, "d11": -2.51, "d33": 0.19}, "refractive_indices_for_light_polarised": {"at θ = 45° from z and φ = −52° from x": 2.458, "at θ = 78° from z and φ = −154° from x": 2.471, "at θ = 47° from z and φ = 105° from x": 2.486}, "miller_ratio_pm_per_V": 0.081}, "ground_state": {"method": "r²SCAN", "program": "dft", "energy_above_hull_meV_per_atom": 2, "magnetic_order": "none"}, "notes_on_the_results": {"notes": ["Miller's ratio is the powder's d over the cube of the mean linear susceptibility. The run bounds its own numerical error at 0.03 pm/V in an entry of d."]}, "run_times": {"this_property": ["r²SCAN DFPT Raman tensors and χ⁽²⁾ with their ground state (9 atoms, 4×4×4 k-mesh, 252-point k-mesh for the density and further k-points of its own for the field's response): 4.2 min on 16 vCPUs (AMD EPYC)."]}}